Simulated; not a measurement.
{"formula": "Mg3Au2Al7", "space_group": "R-3m", "property": "relaxed structure and formation energy", "method": {"name": "r²SCAN", "program": "our DFT code", "known_error": "On alloys and other crystals with few anions or none in our tests, it missed measured formation enthalpies by 0.05 eV per atom and volumes by 1.5% on average. Its competing phases and elements may have used any of our builds. Put on one zero, their energies agreed within 0.13 meV per atom in nine of ten, but about one magnetic run in fifty ended in another state."}, "notes": ["The values with spin–orbit coupling rest on a further run, with no atom moved. All the others leave it out. In our tests on six compounds, our DFT code and VASP differed by 0.01 eV per atom on average in the coupling's effect on the formation energy.", "The hull is built from a list of measured and predicted phases of these elements, in the same method. Most of those were relaxed by a learned potential and then loosely by DFT, which in a few left the potential's cell as it was.", "In our tests the cohesive energies of 22 transition metals missed by 0.4 eV per atom on average, and a compound carries its elements' errors in proportion.", "The states at the Fermi level are averaged over about 0.1 eV.", "A label such as Mg1 counts that element's sites, in the structure's order.", "The formation energy is relative to hcp Mg, fcc Au and fcc Al.", "Our list of phases has no other structure of this formula, so none was compared."], "values": {"formation_energy_eV_per_atom": -0.141, "energy_above_hull_meV_per_atom": 131, "cohesive_energy_eV_per_atom": 3.23, "band_gap_eV": 0.0, "states_at_fermi_level_per_eV_per_atom": 0.3, "unenhanced_sommerfeld_coefficient_mJ_per_K2_per_mol_of_atoms": 0.71, "density_g_per_cm3": 4.98, "volume_Å3_per_atom": 18.23, "magnetic_order": "none", "formation_energy_with_spin_orbit_eV_per_atom": -0.151, "band_gap_with_spin_orbit_eV": 0.0, "states_at_fermi_level_with_spin_orbit_per_eV_per_atom": 0.3, "dimensions_of_bonding": 3, "is_polar": false, "nearest_neighbours_Å": {"Al–Al": 2.64, "Au–Al": 2.64, "Mg–Al": 3.11, "Mg–Au": 3.16}, "neighbours": {"Mg1": "6 Au at 3.16 Å, 12 Al at 3.46 Å and 2 Mg at 3.60 Å", "Mg2": "12 Al (6 at 3.11, 3 at 3.14 and 3 at 3.22 Å) and 4 Mg (3 at 3.39 and 1 at 3.60 Å)", "Au": "6 Al (3 at 2.64 and 3 at 2.66 Å), 3 Mg at 3.16 Å and 3 Au at 3.16 Å", "Al1": "6 Al at 2.64 Å and 6 Mg at 3.22 Å [icosahedron]", "Al2": "2 Au at 2.64 and 2.66 Å, 5 Al (1 at 2.64, 2 at 2.68 and 2 at 2.78 Å) and 5 Mg (2 at 3.11, 1 at 3.14 and 2 at 3.46 Å) [distorted icosahedron]"}, "lowest_mixture_of_other_formulas": [{"formula": "MgAuAl2", "space_group": "Cmcm", "share_of_atoms": 0.5, "formation_energy_eV_per_atom": -0.399, "structure_is_by_analogy": true}, {"formula": "Al", "share_of_atoms": 0.333}, {"formula": "Mg3Au", "space_group": "P6_3cm", "share_of_atoms": 0.167, "formation_energy_eV_per_atom": -0.434, "structure_is_from": "the Materials Project"}], "energy_above_that_mixture_meV_per_atom": 131}, "structure": {"cell": {"a": 5.465, "c": 25.369}, "sites": [["Mg", "3a", 0, 0, 0], ["Mg", "6c", 0, 0, 0.1421], ["Au", "6c", 0, 0, 0.3347], ["Al", "3b", 0, 0, 0.5], ["Al", "18h", 0.1638, 0.8362, 0.2495]], "relaxed_in": "r²SCAN", "before_relaxation": {"source": "a guess, made by putting other elements into a known structure and scaling its cell", "space_group": "R-3m", "cell": {"a": 5.483, "c": 25.352}, "sites": [["Mg", "3a", 0, 0, 0], ["Mg", "6c", 0, 0, 0.1432], ["Au", "6c", 0, 0, 0.3348], ["Al", "3b", 0, 0, 0.5], ["Al", "18h", 0.1649, 0.8351, 0.2568]]}}, "notes_on_the_results": {"notes": ["DFT reaches this structure both by itself and after a learned potential has taken the relaxation's first steps. No distortion of lower symmetry was looked for, except any that an order of spins or orbitals brings, so the crystal may be unstable against one.", "No moments survive from a start with parallel spins."]}, "run_times": {"relaxation_and_ground_state": ["The learned potential PET-MAD, first guess at the structure, which DFT may not use (12 atoms): 12 s on 4 vCPUs (AMD EPYC).", "Our DFT code, r²SCAN single point, 4 runs (12 atoms): from 4 s (196 k-points, light settings) to 15 s (196 k-points, spin-polarised, light settings) on 4 vCPUs (AMD EPYC), summing to 35 s.", "Our DFT code, r²SCAN relaxation, 2 runs (12 atoms): 9 s (500 k-points, 4 steps) and 11 s (196 k-points, 6 steps) on 16 vCPUs (AMD EPYC).", "Our DFT code, r²SCAN relaxation, 2 runs (12 atoms, 108 k-points): 6 s (4 steps) and 12 s (5 steps) on 4 vCPUs (AMD EPYC).", "Our DFT code, r²SCAN single point with band energies (12 atoms, 196 k-points, bands at 150 k-points): 11 s on 16 vCPUs (AMD EPYC).", "Our DFT code, r²SCAN single point with density of states (12 atoms, 108 k-points, 864-point k-mesh for the density of states): 8 s on 16 vCPUs (AMD EPYC).", "Our DFT code, r²SCAN+SOC single point with density of states (12 atoms, 108 k-points, 864-point k-mesh for the density of states): 24 s on 16 vCPUs (AMD EPYC).", "Together these used 21 vCPU-minutes."]}}